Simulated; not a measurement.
{"subject": "Segregation of Cl in place of Si to the metastable form of the coincidence interface of Si-terminated NiSi2(111) with N-terminated TiN(111)", "series": ["Guests in place of Si at the metastable form of the coincidence interface of Si-terminated NiSi2(111) with N-terminated TiN(111), in which the guest changes", "Cl in place of Si at the interfaces of NiSi2 (fluorite), in which the other material or the faces that meet changes"], "method": "Plane-wave PAW r²SCAN, at a cutoff of 510 eV, with no spin–orbit coupling, zero-point energy or entropy. The periodic cell has 192 sites and one guest for every 0.88 nm² of the interface, 10.1 Å from its images. Its size is fixed, and its second interface, whose atoms are held, is 16.1 Å away across the NiSi2. The learned potential PET-MAD proposed forms at the interface from 85 starts. r²SCAN relaxed 6 of those forms, mostly the likeliest to be lowest. The perfect crystal, in a cell of 96 sites, was searched likewise. Throughout, the perfect crystal included, the guest replaces one Si atom. It may prefer another sort of site, which isn't compared here. A guest beside a vacancy wasn't tried, and a large one may lie lower there. Nor was it tried on the sites of the TiN or inside that, where it may lie lower. Relaxations ran to 0.015 eV/Å, looser than the program's default, on 4 k-points with a Gaussian smearing of 0.25 eV. Each energy is a single point on 27 k-points, at a smearing of 0.15 eV, with a search for lower electronic states, extrapolated to no smearing. In those the program solves a few k-points and interpolates to the rest, which isn't its default, and the search's trials take a coarser mesh. The other cells' meshes are about as dense. The other methods are such single points on r²SCAN's lowest structures, scaled to their own volume of NiSi2: PBEsol (480 eV, lengths × 1.0007) and RPBE (480 eV, lengths × 1.0174). Neighbours are an element's atoms up to 1.25 times as far as its nearest. A segregation energy is a form's energy less that of the guest's lowest form in the perfect crystal, so a negative one means that the interface binds it. Whether the guest would dissolve or precipitate isn't tested.", "known_errors": "In our tests on 6 cases at interfaces, twice the area moved the lowest segregation energy by 0.04 eV on average (8% of the mean size, and at most 0.11 eV), and the change in the work of separation by 0.07 eV on average (8% of the mean size, and at most 0.18 eV). Harder searches on other potentials found a form over 0.05 eV lower, in the bulk or at the interface, in none of 20 random cases, and on the faces in 4 of 20. None of those tests had a compound wire or SiO2. ", "lab_check": "Too few measurements could be compared to pass or fail our segregation energies at interfaces. Against the only one, a loosely measured enthalpy at Al's interface with Al₂O₃, r²SCAN bound the guest too weakly, by 57% of the measured size.", "clean_interface": {"method": "r²SCAN", "surface_cells_of_wire_and_partner": [7, 12], "angle_between_their_shortest_lattice_vectors_deg": 10.9, "wire_strain_percent": 0, "partner_principal_strains_percent": [-2.8, -2.8], "wire_thickness_A": 16.1, "partner_thickness_A": 8.8, "wire_atoms_in_a_full_layer": 21, "wire_atoms_added_at_the_interface": 3, "wires_outer_layers": [{"atoms": 4, "spacing_from_the_partners_first_layer_A": 0.84}, {"atoms": 20, "spacing_from_the_partners_first_layer_A": 2.89}], "pairs_across_the_interface": {"Ni-N": {"shortest_A": 2.85}, "Ni-Ti": {"shortest_A": 3.93}, "Si-N": {"shortest_A": 1.74, "within_2.18_A": {"pairs_per_nm2": 18.2, "mean_A": 1.81}}, "Si-Ti": {"shortest_A": 2.69, "within_3.25_A": {"pairs_per_nm2": 15.9, "mean_A": 2.83}}}, "a_layer_of_the_wire": "It has 3 planes, over which its values are means. The outermost plane is 1.34 Å from the partner's first layer.", "parted_face": "The faces keep the interface's own arrangement or number of atoms, so they aren't both perfect.", "work_of_adhesion_against_a_perfect_face_J_m2": 2.2, "work_of_parting_one_layer_within_the_wire_J_m2": 2.13, "found_by": "learned potentials' searches over translations and the number of the wire's formula units, with the lowest forms relaxed in r²SCAN. The orientation and termination were chosen, and the interface was kept sharp."}, "doubts": ["Some of these results are doubtful; see the notes after them."], "in_the_perfect_crystal": [{"form": "in place of Si", "r²SCAN": {"site_without_the_guest": {"neighbours": "4 Ni at a mean 2.33 Å and 6 Si at a mean 2.69 Å", "Voronoi_volume_A3": 14.0}, "guest_off_that_site_A": 0.71, "guest_to_neighbours_A": {"Ni": [2.32, 2.32, 2.32], "Si": [2.54, 2.54, 2.54, 3.15, 3.15, 3.16]}, "guest_Voronoi_volume_A3": 15.5, "largest_move_of_the_host_A": 0.18, "guest_Bader_charge_e": -0.62}}], "at_the_interface": [{"form": "in place of Si, 1.8 Å from the plane", "such_places_per_nm2": 1.14, "r²SCAN": {"site_without_the_guest": {"neighbours": "5 Ni at a mean 2.36 Å and 5 Si at a mean 2.73 Å", "Voronoi_volume_A3": 13.5}, "guest_off_that_site_A": 1.23, "guest_to_neighbours_A": {"Si": [2.18], "Ni": [2.23, 2.3], "N": [2.91, 3.05, 3.23]}, "guest_Voronoi_volume_A3": 16.6, "largest_move_of_the_host_A": 1.19, "guest_Bader_charge_e": -0.74, "segregation_energy_eV": -1.82}}, {"form": "in place of Si, 1.9 Å from the plane (the roomiest site)", "such_places_per_nm2": 1.14, "r²SCAN": {"site_without_the_guest": {"neighbours": "4 Ni at a mean 2.34 Å and 5 Si at a mean 2.74 Å", "Voronoi_volume_A3": 15.1}, "guest_off_that_site_A": 1.29, "guest_to_neighbours_A": {"Ni": [2.25, 2.25], "Si": [2.26], "N": [2.78, 3.2, 3.39]}, "guest_Voronoi_volume_A3": 18.1, "largest_move_of_the_host_A": 0.72, "guest_Bader_charge_e": -0.7, "segregation_energy_eV": -1.64}}, {"form": "in place of Si, 1.9 Å from the plane", "such_places_per_nm2": 1.14, "r²SCAN": {"site_without_the_guest": {"neighbours": "3 Ni at a mean 2.24 Å, 5 Si at a mean 2.52 Å and 3 N at a mean 3.13 Å", "Voronoi_volume_A3": 13.4}, "guest_to_neighbours_A": {"Ni": [2.2, 2.32, 2.53], "Si": [2.49, 2.49, 2.67, 2.8, 2.91], "N": [2.86, 3.09, 3.1]}, "guest_Voronoi_volume_A3": 14.8, "largest_move_of_the_host_A": 0.29, "guest_Bader_charge_e": -0.61, "segregation_energy_eV": -1.27}}, {"form": "in place of Si, 1.2 Å from the plane", "such_places_per_nm2": 1.14, "r²SCAN": {"site_without_the_guest": {"neighbours": "3 N at a mean 1.83 Å and 1 Ni at a mean 2.29 Å", "Voronoi_volume_A3": 11.6}, "guest_off_that_site_A": 1.08, "guest_to_neighbours_A": {"Ni": [2.21, 2.25], "Si": [2.37], "N": [2.54, 2.76, 2.91]}, "guest_Voronoi_volume_A3": 15.5, "largest_move_of_the_host_A": 0.33, "guest_Bader_charge_e": -0.57, "segregation_energy_eV": -1.27}}, {"form": "in place of Si, 1.1 Å from the plane", "such_places_per_nm2": 1.14, "r²SCAN": {"site_without_the_guest": {"neighbours": "1 N at a mean 1.81 Å and 3 Ni at a mean 2.42 Å", "Voronoi_volume_A3": 13.8}, "guest_off_that_site_A": 0.55, "guest_to_neighbours_A": {"Ni": [2.31, 2.35, 2.39], "N": [2.63, 2.96], "Si": [2.82, 2.85, 2.89, 2.92]}, "guest_Voronoi_volume_A3": 16.3, "largest_move_of_the_host_A": 0.43, "guest_Bader_charge_e": -0.5, "segregation_energy_eV": -1.18}}, {"form": "in place of Si, 1.1 Å from the plane", "such_places_per_nm2": 1.14, "r²SCAN": {"site_without_the_guest": {"neighbours": "1 N at a mean 1.79 Å and 3 Ni at a mean 2.41 Å", "Voronoi_volume_A3": 14.0}, "guest_off_that_site_A": 0.52, "guest_to_neighbours_A": {"Ni": [2.3, 2.37, 2.41], "N": [2.56, 2.98, 3.11], "Si": [2.79, 2.82, 2.83, 3.47]}, "guest_Voronoi_volume_A3": 16.2, "largest_move_of_the_host_A": 0.35, "guest_Bader_charge_e": -0.5, "segregation_energy_eV": -1.11}}], "lowest_form": {"segregation_energy_eV": {"r²SCAN": -1.82, "PBEsol": -1.62, "RPBE": -1.65}, "agreement": "The methods agree on the sign. In r²SCAN, PBEsol and RPBE the interface binds the guest. They span 0.20 eV, or 11% of the largest."}, "cohesion": {"method": "The cell is parted between its two materials by 13 Å of vacuum, with a dipole correction, and relaxed. The change in the work of separation is the guest's energy on the faces less that in its lowest form at the interface (Rice and Wang's measure), so a positive one strengthens it and a negative one embrittles it. This is ideal brittle parting, with no plasticity, and it matters only as far as the guest gathers there. r²SCAN relaxed 4 of the potential's forms on the faces. The two materials stay joined at the cell's second interface.", "lab_check": "This sort missed its lab check, of the sign of a guest's effect on adhesion. With the guest in the lowest form that counted on either face, r²SCAN (in some cases r²SCAN+rVV10) had the right sign in 12 of 13 cases where it lowers a measured adhesion, and in 6 of 11 where it raises one (3 of 11 before we found values on oxides' faces unsound, and stopped counting them). With the guest kept on the wire's face those were 9 of 13 and 9 of 11. Most of the measurements are loose, and a bare face can be far more reactive than a real one.", "doubts": ["Some of these results are doubtful; see the notes after them."], "with_the_guest_on_the_face_of_the_wire": {"form": "0.7 Å beyond the outermost plane of the face of NiSi2, with one Si site left empty 2.5 Å away", "r²SCAN": {"site_without_the_guest": {"neighbours": "2 Ni at a mean 2.33 Å and 2 Si at a mean 2.55 Å"}, "guest_off_that_site_A": 2.47, "guest_to_neighbours_A": {"Si": [2.08]}, "largest_move_of_the_host_A": 0.28, "guest_Bader_charge_e": -0.77, "change_in_work_function_eV": 0.1, "segregation_energy_eV": -4.99}, "change_in_work_of_separation_eV_per_guest": {"r²SCAN": -3.17, "PBEsol": -2.86, "RPBE": -3.0}, "at_this_coverage": {"r²SCAN": {"J_m2": -0.58, "percent_of_the_clean_work": -22.2}}, "agreement": "The methods agree on the sign. In r²SCAN, PBEsol and RPBE it lowers the work of this parting, which may not be the easiest. They span 0.31 eV, or 10% of the largest."}, "with_the_guest_on_the_face_of_the_other_material": "No form there counted, so there's no value, though that parting may be the easier one.", "notes_on_the_results": {"doubts": ["The clean NiSi2 parts more easily within itself, so this isn't where the joint would break, and its own atoms may also gain by staying on the other face.", "So its faces are metastable, and the value of a guest that disturbs them is unsure by up to about 1.4 eV."]}}, "structure": {"about": "The lowest form at the interface, relaxed in r²SCAN, in Å, from the guest outwards. The interface is normal to z.", "cell": [[9.52, 3.298, 0.0], [-7.616, 6.596, 0.0], [-0.098, -0.269, 24.873]], "atoms": "Cl 0.00 0.00 0.00; Si 1.33 1.54 0.77; Ni 1.27 -1.74 -0.60; Ni -2.23 0.32 -0.45; Si -0.63 -2.83 -0.29; N -0.44 -1.28 2.58; N 1.52 1.04 2.43; Si -1.85 -1.80 1.62; N -1.39 1.65 2.41; Si -0.54 1.86 -2.60; Ni -0.41 3.23 -0.41; Si 1.33 -1.53 -2.80; Si 3.23 -0.61 -1.07; Si -2.91 0.98 1.59; Si 1.56 2.83 -1.34; Ni -2.74 -2.15 -0.44; Ni -0.56 -0.35 -3.52; Ni 3.22 1.59 -0.48; Si -2.44 2.61 -1.15; Ti 1.26 -0.72 3.46; Si -0.97 3.25 1.65; Si -2.40 -1.52 -2.61; Si 3.00 -2.43 0.70; N -3.01 -0.63 2.45; N 2.61 -1.91 2.37; Ti -1.53 -0.09 3.83; Ti 0.35 2.05 3.76; Si 1.52 -3.89 -1.08; Si -4.33 -0.61 -1.03; Si 1.38 0.65 -4.25; Ni -4.30 1.60 -0.29; Si 3.30 1.71 -2.74; N 0.54 3.84 2.52; N -2.06 -3.41 2.47; Ni 1.41 2.87 -3.63; Ti -0.57 -2.86 3.86; Ni 3.29 -0.45 -3.53; N 0.55 -4.05 2.63; Si -0.81 -4.53 1.67; Si 4.84 0.40 0.67; Si -0.56 -2.62 -4.15; N 0.07 0.39 4.93; Si -2.46 0.66 -4.26; Ti 3.19 1.49 3.56; N -4.02 1.95 2.59; N 4.55 0.42 2.42; Ni -2.50 2.86 -3.55; Ti -2.58 2.64 3.81; Si -4.33 1.71 -2.63; Ni 1.42 -3.76 -3.53; Ni 5.05 -1.82 -0.33; Ti 2.21 -3.51 3.56; N 1.02 -2.33 4.91; Ti 4.16 -1.24 3.53; Ni -4.36 -0.44 -3.50; N 2.87 -0.15 4.82; N -1.90 -1.77 4.99; Ti -3.52 -2.32 3.73; N -2.86 0.95 4.97; Si -0.56 3.90 -4.28; Si -0.55 -0.41 -5.79; Ti -4.50 0.36 3.72; N 1.92 2.56 4.95; Si 5.10 -1.60 -2.64; N -0.93 3.16 4.98; Si 3.26 -2.62 -4.28; Si -6.11 0.33 0.68; Ti -0.27 -1.24 6.19; Ti 1.60 0.93 6.17; Ti -1.24 1.50 6.19; N -6.04 -0.07 2.45; N 5.51 -2.39 2.60; Si 1.38 2.85 -5.88; Si 3.29 -0.44 -5.82; Si 5.22 0.64 -4.20; Ni 1.39 0.64 -6.61; N 3.79 -2.86 4.90; N -0.94 -4.54 5.02; Ti 2.54 -1.79 6.10; Si -2.45 2.85 -5.83; N -4.77 -1.25 4.93; Ti -3.16 -0.69 6.20; Ni -0.54 -2.64 -6.47; Si 1.40 -3.75 -5.82; Ni -2.46 0.67 -6.63; Si 7.07 -1.05 -1.12; Si -4.34 -0.43 -5.80; Ti 0.66 3.72 6.22; Ti 0.63 -4.00 6.21; Ti -2.21 -3.39 6.25; N 5.69 -0.65 4.95; N -1.59 -0.15 7.41; N 1.32 -0.70 7.44; Si -6.21 0.66 -4.31; Si -0.53 1.73 -7.37; Si 1.35 -1.56 -7.33; Ti 4.47 0.42 6.18; Ti -4.13 2.04 6.17; N -5.71 1.49 4.94; N 0.36 2.00 7.43; Ni -0.54 3.93 -6.63; Ni 3.28 -2.62 -6.63; Si -2.41 -1.54 -7.33; Ni 7.07 -0.53 -3.46; N -0.61 -2.88 7.46; Ni -7.94 1.56 -0.43; Ti 6.96 -1.71 3.86; N -2.53 2.61 7.34; Ti -7.27 0.89 3.77; Si 3.29 1.75 -7.37; N 3.18 1.50 7.49; Ni 5.20 0.67 -6.57; N 2.23 -3.41 7.39; Ti 5.41 -2.31 6.17; N -3.50 -2.32 7.47; N 4.16 -1.19 7.41; Ti -6.04 -0.16 6.22; N -4.49 0.41 7.43; Si -8.08 1.73 -2.74; Ti -0.04 0.32 8.71; Si -4.35 1.77 -7.39; Ti 1.02 -2.31 8.69; Si 1.38 0.64 -8.93; Ti -1.95 -1.76 8.70; Ti -2.94 1.03 8.59; Ni -6.23 0.66 -6.64; Si 5.19 -1.52 -7.36; Si 7.08 -0.48 -5.76; Ti -0.96 3.04 8.57; Ti 2.92 -0.19 8.74; Si -0.53 -2.63 -8.83; Si -2.44 0.68 -8.95; Ti 1.85 2.58 8.77; Si -0.53 3.95 -8.94; Ti 3.92 -2.84 8.56; Ni 1.35 -1.58 -9.64; Ni -0.51 1.72 -9.70; Si 3.30 -2.63 -8.95; Ti -0.94 -4.61 8.71; N -1.35 1.42 9.75; N 1.56 0.86 9.81; Ti -4.73 -1.17 8.77; Ni -2.38 -1.53 -9.64; N -0.34 -1.35 9.96; Si 5.21 0.68 -8.91; N 7.01 -1.79 7.42; Ni 3.29 1.76 -9.70; N 2.68 -1.88 9.88; N -3.15 -0.53 9.91; N -7.29 0.93 7.47; Ti 5.82 -0.69 8.72; Ti -5.75 1.60 8.71; N 0.50 3.64 9.91; Si -0.49 -0.46 -10.54; N 0.58 -3.90 9.96; N -2.10 -3.42 9.97; Ni -4.37 1.79 -9.72; N -4.14 2.19 9.74; N 4.54 0.41 9.81; Si 1.35 2.91 -10.40; Si 3.25 -0.48 -10.39; Si -6.25 0.68 -8.95; Si -2.42 2.87 -10.42; Ni 5.22 -1.49 -9.69; Si -8.15 1.78 -7.34; Si -0.62 -2.89 10.84; Si -4.27 -0.43 -10.41; Si 1.34 -3.74 -10.55; Si -2.25 0.55 11.05; N 5.53 -2.38 9.74; N -6.07 -0.06 9.81; Si 1.35 0.54 11.48; Si -0.88 3.87 11.04; Si 3.18 -3.18 11.04; Ni -0.55 -0.72 12.03; Si 1.37 -1.60 -12.01; Si -0.50 1.81 -12.09; Si -2.34 -1.49 -12.00; Si 4.94 0.39 11.48; Si 3.29 1.78 -12.04; Ni 1.30 2.70 12.26; Ni 3.11 -0.72 12.28; Si 7.10 -0.39 -10.55; Ni 1.23 -4.03 12.02; Ni -8.17 1.81 -9.64; Ni -2.52 2.61 12.24; Si -4.30 1.75 -12.10; Ni -4.35 -0.75 12.26; Si -6.24 0.29 11.49; Si 5.15 -1.52 -12.08; Ni 6.99 -0.62 12.03; Si -8.20 1.83 -12.01"}, "notes_on_the_results": {"doubts": ["The clean interface is only metastable. "]}, "run_times": ["relaxations with the learned potential PET-MAD, which propose the guest's sites, 3 runs (96 to 192 atoms): 62 to 1,387 s each on 16 vCPUs (AMD EPYC, Intel Xeon).", "r²SCAN relaxation, 12 runs (96 to 192 atoms): 94 to 3,840 s each on 8 vCPUs (AMD EPYC, Intel Xeon).", "r²SCAN single point, with a search for lower electronic states, in the DFT code, 2 runs (96 atoms): 442 to 1,001 s each on 8 vCPUs (AMD EPYC, Intel Xeon).", "PBEsol stresses of the perfect crystal, for its lattice, in the DFT code (3 atoms): 6 s on 16 vCPUs (AMD EPYC).", "PBEsol single point, with a search for lower electronic states, in the DFT code, 2 runs (96 atoms): 176 to 231 s each on 8 vCPUs (AMD EPYC).", "RPBE stresses of the perfect crystal, for its lattice, in the DFT code (3 atoms): 6 s on 16 vCPUs (AMD EPYC).", "RPBE single point, with a search for lower electronic states, in the DFT code, 2 runs (96 atoms): 277 to 848 s each on 8 vCPUs (AMD EPYC, Intel Xeon).", "r²SCAN single point, with a search for lower electronic states, in the DFT code, 8 runs (192 atoms): 800 to 2,497 s each on 16 vCPUs (AMD EPYC, Intel Xeon).", "PBEsol single point, with a search for lower electronic states, in the DFT code, 4 runs (192 atoms): 25 to 51 s each on one H100.", "PBEsol single point, with a search for lower electronic states, in the DFT code, 2 runs (192 atoms): 480 to 879 s each on 16 vCPUs (AMD EPYC, Intel Xeon).", "RPBE single point, with a search for lower electronic states, in the DFT code, 4 runs (192 atoms): 27 to 44 s each on one H100.", "RPBE single point, with a search for lower electronic states, in the DFT code, 2 runs (192 atoms): 628 to 935 s each on 16 vCPUs (AMD EPYC).", "r²SCAN relaxation (192 atoms): 388 s on 16 vCPUs (AMD EPYC).", "r²SCAN relaxation, 6 runs (192 atoms): 17 to 26 s each on one H100.", "r²SCAN single point, with a search for lower electronic states, in the DFT code, 3 runs (192 atoms): 79 to 100 s each on one H100."]}